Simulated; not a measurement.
{"formula": "HfB", "space_group": "Cmcm", "property": "plasma frequency and Fermi velocity", "method": {"name": "r²SCAN", "program": "The DFT code and BoltzTraP2 26.3.1", "known_error": "In our tests on 28 metals, its plasma frequencies missed the measured ones by 13% in the median and were mostly too high, most of all in the magnets Fe and FeSn, at 1.7 and 2.6 times the measured."}, "notes": ["BoltzTraP2 interpolated the bands from 622 irreducible k-points. The sums over the Fermi surface are at 300 K, without spin–orbit coupling. The plasma frequency is Drude's, unscreened. All electrons are taken to have one mean free path λ, which isn't calculated. Correlations that make electrons heavier are left out."], "caution": "The crystal's structure or ground state is in some doubt; see the notes after the results.", "values": {"plasma_frequency_eV": 5.14, "rms_fermi_velocity_1e5_m_per_s": 5.8, "resistivity_times_mean_free_path_1e-16_ohm_m2": 11.2, "lowest_plasma_frequency_eV": 3.61, "highest_plasma_frequency_eV": 6.98, "resistivity_times_mean_free_path_along_best_axis_1e-16_ohm_m2": 6.17, "resistivity_times_mean_free_path_along_worst_axis_1e-16_ohm_m2": 21.4}, "structure": {"cell": {"a": 3.506, "b": 9.136, "c": 3.223}, "sites": [["Hf", "4c", 0, 0.1424, 0.25], ["B", "4c", 0, 0.4438, 0.25]], "relaxed_in": "r²SCAN", "starting_structure": "a calculated one from the Alexandria database"}, "ground_state": {"method": "r²SCAN", "program": "dft", "energy_above_hull_meV_per_atom": 25, "magnetic_order": "none"}, "notes_on_the_results": {"notes": ["The plasma frequency is 6.98 eV along c, 4.20 along b and 3.61 along a, with a root mean square of 5.14. On their own k-mesh, these sums have 0.39 states per eV and atom at the Fermi level.", "The resistivity times λ is 6.17 × 10⁻¹⁶ Ω m² along c, 16.6 along b and 21.4 along a, with a harmonic mean of 11.2.", "The remaining notes are on the crystal's structure and ground state.", "Another structure of this formula, one built by analogy with a form of TiB, in space group Pnma, lies 12 meV per atom below the crystal."]}, "run_times": {"this_property": ["r²SCAN single point with band energies, 3 runs (4 atoms, 864 k-points): from 11 s (bands at 320 k-points) to 18 s (bands at 622 k-points) on 4 vCPUs (AMD EPYC), summing to 42 s.", "BoltzTraP2, band interpolation and Boltzmann transport, 2 runs (4 atoms, 3 bands): 7 s (240 irreducible k-points) and 7 s (622 irreducible k-points) on 4 vCPUs (AMD EPYC).", "Together these used 3.7 vCPU-minutes."]}}